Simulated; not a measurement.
{"formula": "ZnInGaSeS3", "space_group": "P1", "property": "electric field gradients and quadrupole couplings", "method": {"name": "r²SCAN", "program": "dft", "known_error": "In our tests on 74 crystals, 83 quadrupole couplings of various elements lay typically 10% from the measured ones, and within 25% four times in five, though small ones can be far off."}, "notes": ["The gradients are for atoms at rest. Vzz is the tensor's principal value of largest size. A coupling is the size of eQVzz/h, for the isotope's tabulated quadrupole moment Q (Stone, IAEA, INDC(NDS)-0833, 2021). A site's number counts its element's sites in the structure's order.", "Spin–orbit coupling is left out, which can move the gradients at and beside In. In our tests it moved some heavy elements' by next to nothing, and Bi's in Bi₂Se₃ by over half.", "The remaining notes are on the crystal's structure and ground state.", "The gap in r²SCAN is typically 20 to 30% too narrow, by our tests."], "caution": "Some of these results are doubtful; see the notes after them.", "structure": {"cell": {"a": 5.581, "b": 5.582, "c": 6.551, "alpha": 114.32, "beta": 114.32, "gamma": 90.82}, "sites": [["Zn", "1a", 0, 0, 0], ["In", "1a", 0.4949, 0.5093, 0.0043], ["Ga", "1a", 0.2546, 0.7648, 0.5099], ["Se", "1a", 0.8902, 0.3761, 0.2872], ["S", "1a", 0.1104, 0.1101, 0.7368], ["S", "1a", 0.367, 0.8976, 0.2684], ["S", "1a", 0.6203, 0.6408, 0.7368]], "relaxed_in": "r²SCAN", "starting_structure": "a calculated one from the Open Quantum Materials Database"}, "values": {"sites": {"Zn": {"Vzz_1e21_V_per_m2": 0.79, "asymmetry": 0.23, "isotope": "67Zn", "quadrupole_coupling_size_MHz": 2.33, "highest_NQR_line_MHz": 0.69}, "In": {"Vzz_1e21_V_per_m2": -1.58, "asymmetry": 0.86, "isotope": "115In", "quadrupole_coupling_size_MHz": 29.4, "highest_NQR_line_MHz": 4.6}, "Ga": {"Vzz_1e21_V_per_m2": 0.79, "asymmetry": 0.25, "Vzz_axis": "at 89° to its shortest bond (to S)", "isotope": "69Ga", "quadrupole_coupling_size_MHz": 3.26, "highest_NQR_line_MHz": 1.65}, "Se": {"Vzz_1e21_V_per_m2": -19.3, "asymmetry": 0.41}, "S1": {"Vzz_1e21_V_per_m2": -9.78, "asymmetry": 0.39, "isotope": "33S", "quadrupole_coupling_size_MHz": 16.4, "highest_NQR_line_MHz": 8.41}, "S2": {"Vzz_1e21_V_per_m2": -9.71, "asymmetry": 0.41, "isotope": "33S", "quadrupole_coupling_size_MHz": 16.3, "highest_NQR_line_MHz": 8.37}, "S3": {"Vzz_1e21_V_per_m2": -9.98, "asymmetry": 0.39, "isotope": "33S", "quadrupole_coupling_size_MHz": 16.8, "highest_NQR_line_MHz": 8.59}}}, "ground_state": {"method": "r²SCAN", "program": "dft", "energy_above_hull_meV_per_atom": 12, "magnetic_order": "none"}, "notes_on_the_results": {"notes": ["By Löwdin's projections, Ga's p orbital along the axis of Vzz holds 0.58 electrons, and the two across it 0.56 each on average. These counts move charge from anions to cations, so they compare only between sites with like neighbours, and to about 0.03 electron. In our tests an imbalance of under 0.2 electron followed the gradient poorly.", "Where the asymmetry is near 1, Vzz's sign and axis say little."]}, "run_times": {"this_property": ["r²SCAN single point with electric field gradients (7 atoms, 294 k-points): 12 s on 16 vCPUs (AMD EPYC).", "r²SCAN single point (7 atoms, 294 k-points): 15 s on 16 vCPUs (AMD EPYC).", "Together these used 7.2 vCPU-minutes."]}}